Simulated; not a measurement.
{"formula": "Ba2CaMgAl2F14", "space_group": "C2/c", "property": "surface energy and band edges", "of": {"face": "(1 0 0)", "termination": "F, with Ba at 0.66 Å beneath it as cut"}, "method": {"name": "r²SCAN on a slab, with HSE06 for the band edges that are marked so", "program": "dft", "known_error": "In our tests on ten faces, ionisation energies were on average 0.4 eV off in HSE06 and 0.8 in r²SCAN, and up to 1.1 and 1.7 too low (MgO), and seven faces' affinities 0.3 and 0.4 eV off on average, and up to 0.9 and 1.2; the surface energy is untested."}, "notes": ["The band edges are the crystal's own, and leave out the face's states in the gap.", "The cut breaks 26.4 Ba–F (2.79 to 3.00 Å) bonds per nm², for the two new faces together.", "The slab is bare and stoichiometric. A learned potential (PET-OMat) chose its cut and starting positions, from which r²SCAN relaxed it, with its middle held. A reconstruction may have been missed.", "The remaining notes are on the crystal's structure and ground state.", "The gap of a halide in r²SCAN is typically 25 to 35% too narrow, by our tests."], "caution": "Some of these results are doubtful; see the notes after them.", "values": {"surface_energy_J_per_m2": 0.64, "ionisation_energy_eV": 7.9, "electron_affinity_eV": -0.53, "ionisation_energy_hse06_eV": 8.99, "electron_affinity_hse06_eV": -0.77, "filled_surface_states_above_valence_top_eV": 0.27, "tensile_surface_stress_averaged_over_directions_N_per_m": 0.4, "outer_atoms_move_out_from_slab_middle_A": {"F": -0.02}}, "structure": {"cell": {"a": 13.57, "b": 5.198, "c": 14.58, "beta": 92.08}, "sites": [["Ba", "8f", 0.192, 0.4618, 0.1179], ["Ca", "4e", 0, 0.938, 0.25], ["Mg", "4a", 0, 0, 0], ["Al", "8f", 0.116, 0.4949, 0.3785], ["F", "8f", 0.0072, 0.4403, 0.6592], ["F", "8f", 0.0663, 0.0522, 0.1192], ["F", "8f", 0.0783, 0.3124, 0.4765], ["F", "8f", 0.1124, 0.2114, 0.9492], ["F", "8f", 0.1271, 0.218, 0.3063], ["F", "8f", 0.1587, 0.3017, 0.7847], ["F", "8f", 0.2406, 0.459, 0.422]], "relaxed_in": "r²SCAN", "starting_structure": "a measured one from the Crystallography Open Database", "slab": {"atoms": 120, "thickness_A": 20.3, "surface_cell": {"a": 5.2, "b": 14.58, "gamma": 90.0}}}, "ground_state": {"method": "r²SCAN", "program": "dft", "energy_above_hull_meV_per_atom": 0, "magnetic_order": "none"}, "notes_on_the_results": {"notes": ["The slab's lowest empty level lies 1.2 eV below the crystal's conduction band. It isn't counted as a state of the face, since it is bound by under 0.7 eV, if at all, and so probably spreads into the vacuum.", "The gap is wider than any in our tests, so the band edges may be off by more than in those."]}, "run_times": {"this_property": ["The learned potential PET-OMat, first guess at the structure, which DFT may not use (40 atoms): 12 s on 4 vCPUs (AMD EPYC).", "The learned potential PET-OMat, screening and relaxations of candidate slabs, 4 runs: from 1.9 min (at most 128 atoms, 1 face) to 17 min (at most 128 atoms, 13 faces) on 16 vCPUs (AMD EPYC), summing to 34 min.", "r²SCAN relaxation in a fixed cell, 9 runs (cell with vacuum): from 19 s (40 atoms, 12 k-points, 6 steps) to 5.1 min (200 atoms, 4 k-points, 6 steps) on 16 vCPUs, summing to 21 min.", "r²SCAN relaxation in a fixed cell (120 atoms, 4 k-points, cell with vacuum, 6 steps): 7 s on one H100 GPU.", "r²SCAN single point, 5 runs: from 55 s (40 atoms, 6 k-points, cell with vacuum) to 5.1 min (120 atoms, 4 k-points, cell with vacuum) on 4 vCPUs, summing to 12 min.", "r²SCAN single point, 16 runs: from 10 s (80 atoms, 4 k-points, cell with vacuum) to 2.6 min (200 atoms, 4 k-points, cell with vacuum) on 16 vCPUs, summing to 18 min.", "r²SCAN single point with band energies, 5 runs (cell with vacuum): from 67 s (80 atoms, 12 k-points, bands at 29 k-points) to 15 min (200 atoms, 4 k-points, bands at 14 k-points) on 16 vCPUs, summing to 39 min.", "r²SCAN single point with band energies, 2 runs (40 atoms, bands at 1 k-point): 26 s (12 k-points) and 27 s (15 k-points) on 4 vCPUs (Intel Xeon).", "HSE06 single point (40 atoms, 12 k-points): 22 s on 16 vCPUs (AMD EPYC).", "HSE06 single point, 5 runs (cell with vacuum): from 45 s (80 atoms, 3 k-points) to 3.8 min (120 atoms, 2 k-points) on 16 vCPUs, summing to 9.8 min.", "Together these used 34 vCPU-hours and 7 s of an H100.", "These runs were for 5 cuts of its faces together."]}}